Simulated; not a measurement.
{"fragment": "CHCCHCC", "formula": "C5H2", "face": "RuAl(110)", "about": "Part of a network of reactions for the thermal atomic layer deposition of RuAl on itself. The slab was cut from the crystal at rev-vdW-DF2's lattice (a = 2.993 Å), and is 6.3 Å thick, with its lowest 50% of atoms held and Al and Ru outermost. In rev-vdW-DF2 its surface energy is 42% above that of the lowest face that was tried, (100), at chemical potentials midway between those of the film's equilibria with its two neighbouring solids. In rev-vdW-DF2's tests of this slab with Cl, CO and an adatom, a finer k-mesh than the energies' moved an energy of adsorption by up to 0.007 eV (0.4%), a wider cell (where the site was the same) by 0.01 eV (0.6%), and more held layers by 0.05 eV (2.7%), where the percentages are of those energies' mean size. The clean slab has no moment in rev-vdW-DF2, but r²SCAN+rVV10 has a magnetic state that is 1 meV an atom lower, which isn't used.", "method": "Plane-wave PAW DFT. rev-vdW-DF2 made the structures and vibrations, from starts that learned potentials proposed, and r²SCAN+rVV10, optB88-vdW and RPBE are single points on those structures. optB88-vdW is close kin to rev-vdW-DF2, so their agreement shows little, and RPBE has no dispersion, so it binds large fragments too weakly. A star marks what is adsorbed. Each fragment is alone in its cell on a clean face, where a film that grows is crowded and rough. Energies are electronic, with no zero-point energy unless they say so. The slab is Al32Ru32, with its lowest 32 atoms held, in a cell of 1.01 nm² by 22.5 Å, with a dipole correction. Its k-mesh is 2×2 shifted for structures and 3×3 for energies, which are extrapolated from a Gaussian smearing of 0.2 eV. Each energy had a search for lower electronic states. rev-vdW-DF2's also tested for a magnet, and the other methods have spin only where it found one. Free molecules and solids were relaxed in rev-vdW-DF2 too, in cells and meshes of their own, and each method has one cutoff for them and the slab. Atoms count as bonded within 1.22 times the sum of their covalent radii plus 0.1 Å, and hollows of different stacking aren't told apart. Wavenumbers are with the slab held still, so by the reduced mass the stretch of a bond to one of its atoms is too low, by up to about half where that atom is much the lighter.", "search": "The learned potential PET-MAD relaxed 112 starts, which were made by docking it at random sites. It then tried 96 changes to the lowest. Another learned potential relaxed 144 more starts. DFT relaxed 5 of the proposed structures.", "known_errors": ["Against 9 binding energies of H, O and small molecules on Ru, Rh and Ir, derived from measurements, the mean absolute error was 0.33 eV (29% of the mean size) in rev-vdW-DF2, 0.49 (43%) in r²SCAN+rVV10, 0.33 (29%) in optB88-vdW and 0.29 (25%) in RPBE. In rev-vdW-DF2, all of them were too strong. RPBE's error is mostly that of NH₃ and two alkanes, which it binds too weakly or not at all. In rev-vdW-DF2, 7 differences between them of over 0.2 eV (0.61 on average) were 25% off, and 100% had the right sign. So rev-vdW-DF2 missed our pass mark (0.2 eV and 25%, with differences under 50% off and 85% right in sign). Trends between faces are barely tested. No measured case had a halogen, a precursor or a large ligand, or was on Mo or a compound.", "A random 75 early fragments were searched again, about three times as hard and from another seed. In rev-vdW-DF2 that found a state over 0.1 eV lower (3% of a mean formation energy) in 6 of them, by at most 0.8 eV. The larger ones among them had had about 50 to 65 starts on PET-MAD, where later ones have 112."], "first_starts_that_became_something_else_on_PET-MAD": {"cyclo[CCCHCCH]*": 1, "[CH][C]1[C]2[C][CH]12*": 1}, "formation_energy_eV": {"reaction": "5 CH4(g) → CHCCHCC* + 9 H2(g)", "rev-vdW-DF2": 5.82, "r²SCAN+rVV10": 6.29, "optB88-vdW": 6.0, "RPBE": 7.5, "range": "1.68 eV, 26% of their mean size (0.47 eV without RPBE)", "signs": "agree"}, "in_rev-vdW-DF2": {"bonded": "C to 1 Al and 2 Ru (×3); C to 1 Al and 1 Ru; C to 1 Ru", "bonds_to_the_slab_Å": {"C1–Ru(s)": [1.98, 2.09], "C1–Al(s)": [2.15], "C2–Ru(s)": [2.1], "C2–Al(s)": [2.26], "C3–Ru(s)": [2.44], "C5–Ru(s)": [2.09, 2.26], "C5–Al(s)": [2.14], "C6–Ru(s)": [2.08, 2.22], "C6–Al(s)": [2.22]}, "own_bonds_Å": {"C1–C2": 1.36, "C2–C3": 1.44, "C3–H4": 1.1, "C3–C5": 1.45, "C5–C6": 1.41, "C6–H7": 1.1}, "bader_charge_e": -2.23, "bader_charges_e": {"C1": -0.64, "C2": -0.46, "C3": -0.06, "H4": 0.08, "C5": -0.63, "C6": -0.6, "H7": 0.08}, "work_function_eV": {"clean": 4.91, "with_it": 4.65}, "d_band_centre_of_the_bonded_atoms_when_clean_eV": -0.83, "largest_move_of_a_slab_atom_Å": 0.25, "wavenumbers_cm-1": "204 250 317 323 359 427 467 476 499 535 587 721 758 915 1004 1057 1224 1302 1438 3020 3022", "poses_and_their_eV_above_it_on_the_structures_mesh": [["C to 1 Al and 2 Ru (×3); C to 1 Al and 1 Ru; C to 1 Ru", 0.0], ["C to 1 Al and 2 Ru (×3); C to 1 Al", 0.14], ["C to 1 Al and 2 Ru (×4); C to 1 Al", 0.19], ["C to 1 Al and 2 Ru (×3); C to 1 Al and 1 Ru; C to 1 Ru", 0.2], ["C to 1 Al and 2 Ru (×2); C to 1 Al and 1 Ru (×2)", 0.22]], "structure_Å": "C1 0.00 0.00 1.33; C2 0.06 1.34 1.54; C3 -0.77 2.45 1.96; H4 -1.46 2.29 2.80; C5 -0.62 3.79 1.44; C6 -1.57 4.82 1.53; H7 -2.09 5.12 2.45; Al(s) -1.35 0.80 -0.14; Ru(s) 1.45 0.82 0.06; Ru(s) -0.31 -1.56 0.14; Ru(s) -2.10 3.24 0.07; Al(s) 0.76 3.23 -0.10; Ru(s) -0.25 5.61 0.13; Al(s) -2.89 5.74 0.01"}, "run_times": ["a search for a fragment's poses with the learned potential PET-MAD (71 atoms): 471 s on 16 vCPUs (AMD EPYC).", "relaxations with a learned potential, and not DFT (71 atoms): 20 s on one shared H100.", "rev-vdW-DF2 relaxation of a slab, 6 runs (64 to 71 atoms): 22 to 133 s each on 16 vCPUs (AMD EPYC, Intel Xeon).", "rev-vdW-DF2 single point on a slab, with a search for lower electronic states, 3 runs (64 to 71 atoms): 40 to 566 s each on 16 vCPUs (Intel Xeon).", "r²SCAN+rVV10 single point on a slab, with a search for lower electronic states, 2 runs (64 to 71 atoms): 60 to 247 s each on 16 vCPUs (AMD EPYC, Intel Xeon).", "optB88-vdW single point on a slab, with a search for lower electronic states, 2 runs (64 to 71 atoms): 61 to 82 s each on 16 vCPUs (Intel Xeon).", "RPBE single point on a slab, with a search for lower electronic states, 2 runs (64 to 71 atoms): 22 to 61 s each on 16 vCPUs (Intel Xeon).", "rev-vdW-DF2 force constants of an adsorbate by finite differences in the DFT code, 2 runs (71 atoms): 402 to 793 s each on 16 vCPUs (Intel Xeon)."]}